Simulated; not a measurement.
{"formula": "C28H26N4NiS4", "space_group": "P-1", "property": "electric field gradients and quadrupole couplings", "method": {"name": "r²SCAN+rVV10", "program": "our DFT code", "known_error": "In our tests on 74 crystals, 83 quadrupole couplings of various elements lay typically 10% from the measured ones, and within 25% four times in five, though small ones can be far off."}, "notes": ["The gradients are for atoms at rest. Vzz is the tensor's principal value of largest size. A coupling is the size of eQVzz/h, for the isotope's tabulated quadrupole moment Q (Stone, IAEA, INDC(NDS)-0833, 2021). A site's number counts its element's sites in the structure's order.", "The gradient at Ni is less sure than the known error says. In our repeats of gradients over 0.3 × 10²¹ V/m² that passed our other checks, our DFT code's and VASP's sizes differed by over a quarter at 17 of 48 sites of Ni and 12 of 44 of Ir, against 4% of all others.", "Our tests had no ²H, and no ¹⁴N in a molecule. Where water or a CH₃, NH₃ or NH₄ group turns, a measured coupling is an average, and can be far smaller."], "caution": "The crystal's structure or ground state is in some doubt; see the notes after the results.", "values": {"sites": {"N1": {"Vzz_1e21_V_per_m2": -7.14, "asymmetry": 0.03, "Vzz_axis": "at 87° to its shortest bond (to C)", "isotope": "14N", "quadrupole_coupling_size_MHz": 3.53, "highest_NQR_line_MHz": 2.68}, "N2": {"Vzz_1e21_V_per_m2": -9.84, "asymmetry": 0.34, "Vzz_axis": "at 59° to its shortest bond (to C)", "isotope": "14N", "quadrupole_coupling_size_MHz": 4.86, "highest_NQR_line_MHz": 4.06}, "H1": {"Vzz_1e21_V_per_m2": 2.82, "asymmetry": 0.06, "isotope": "2H", "quadrupole_coupling_size_MHz": 0.195, "highest_NQR_line_MHz": 0.149}, "H2": {"Vzz_1e21_V_per_m2": 2.81, "asymmetry": 0.07, "isotope": "2H", "quadrupole_coupling_size_MHz": 0.194, "highest_NQR_line_MHz": 0.149}, "H3": {"Vzz_1e21_V_per_m2": 2.84, "asymmetry": 0.08, "isotope": "2H", "quadrupole_coupling_size_MHz": 0.196, "highest_NQR_line_MHz": 0.151}, "H4": {"Vzz_1e21_V_per_m2": 2.94, "asymmetry": 0.05, "isotope": "2H", "quadrupole_coupling_size_MHz": 0.203, "highest_NQR_line_MHz": 0.155}, "H5": {"Vzz_1e21_V_per_m2": 2.84, "asymmetry": 0.07, "isotope": "2H", "quadrupole_coupling_size_MHz": 0.197, "highest_NQR_line_MHz": 0.151}, "H6": {"Vzz_1e21_V_per_m2": 2.84, "asymmetry": 0.07, "isotope": "2H", "quadrupole_coupling_size_MHz": 0.196, "highest_NQR_line_MHz": 0.151}, "H7": {"Vzz_1e21_V_per_m2": 2.88, "asymmetry": 0.06, "isotope": "2H", "quadrupole_coupling_size_MHz": 0.199, "highest_NQR_line_MHz": 0.152}, "H8": {"Vzz_1e21_V_per_m2": 2.54, "asymmetry": 0.06, "isotope": "2H", "quadrupole_coupling_size_MHz": 0.176, "highest_NQR_line_MHz": 0.134}, "H9": {"Vzz_1e21_V_per_m2": 2.83, "asymmetry": 0.09, "isotope": "2H", "quadrupole_coupling_size_MHz": 0.195, "highest_NQR_line_MHz": 0.151}, "H10": {"Vzz_1e21_V_per_m2": 2.6, "asymmetry": 0.08, "isotope": "2H", "quadrupole_coupling_size_MHz": 0.18, "highest_NQR_line_MHz": 0.138}, "H11": {"Vzz_1e21_V_per_m2": 2.64, "asymmetry": 0.08, "isotope": "2H", "quadrupole_coupling_size_MHz": 0.182, "highest_NQR_line_MHz": 0.14}, "H12": {"Vzz_1e21_V_per_m2": 2.59, "asymmetry": 0.07, "isotope": "2H", "quadrupole_coupling_size_MHz": 0.179, "highest_NQR_line_MHz": 0.137}, "H13": {"Vzz_1e21_V_per_m2": 2.72, "asymmetry": 0.07, "isotope": "2H", "quadrupole_coupling_size_MHz": 0.188, "highest_NQR_line_MHz": 0.144}, "Ni": {"Vzz_1e21_V_per_m2": -15.7, "asymmetry": 0.1, "isotope": "61Ni", "quadrupole_coupling_size_MHz": 61.3, "highest_NQR_line_MHz": 30.7}, "C1": {"Vzz_1e21_V_per_m2": 3.01, "asymmetry": 0.09}, "C2": {"Vzz_1e21_V_per_m2": 3.4, "asymmetry": 0.1}, "C3": {"Vzz_1e21_V_per_m2": 2.79, "asymmetry": 0.53}, "C4": {"Vzz_1e21_V_per_m2": 2.35, "asymmetry": 0.17}, "C5": {"Vzz_1e21_V_per_m2": 2.98, "asymmetry": 0.21}, "C6": {"Vzz_1e21_V_per_m2": 2.82, "asymmetry": 0.21}, "C7": {"Vzz_1e21_V_per_m2": 2.76, "asymmetry": 0.21}, "C8": {"Vzz_1e21_V_per_m2": 2.95, "asymmetry": 0.17}, "C9": {"Vzz_1e21_V_per_m2": 2.58, "asymmetry": 0.51}, "C10": {"Vzz_1e21_V_per_m2": 3.39, "asymmetry": 0.47}, "C11": {"Vzz_1e21_V_per_m2": 3.33, "asymmetry": 0.06}, "C12": {"Vzz_1e21_V_per_m2": 2.78, "asymmetry": 0.45}, "C13": {"Vzz_1e21_V_per_m2": 3.58, "asymmetry": 0.33}, "C14": {"Vzz_1e21_V_per_m2": 2.37, "asymmetry": 0.58}, "S1": {"Vzz_1e21_V_per_m2": 17.5, "asymmetry": 0.36, "isotope": "33S", "quadrupole_coupling_size_MHz": 29.3, "highest_NQR_line_MHz": 15.0}, "S2": {"Vzz_1e21_V_per_m2": 17.6, "asymmetry": 0.36, "isotope": "33S", "quadrupole_coupling_size_MHz": 29.5, "highest_NQR_line_MHz": 15.1}}}, "structure": {"cell": {"a": 6.297, "b": 9.748, "c": 11.407, "alpha": 74.2, "beta": 81.11, "gamma": 72.31}, "sites": [["N", "2i", 0.4118, 0.1509, 0.1343], ["N", "2i", 0.4464, 0.2302, 0.5246], ["H", "2i", 0.0559, 0.1534, 0.3341], ["H", "2i", 0.0998, 0.7369, 0.4849], ["H", "2i", 0.1658, 0.3097, 0.6314], ["H", "2i", 0.141, 0.6426, 0.2587], ["H", "2i", 0.1531, 0.4741, 0.129], ["H", "2i", 0.1378, 0.6939, 0.853], ["H", "2i", 0.15, 0.527, 0.7204], ["H", "2i", 0.3164, 0.785, 0.9704], ["H", "2i", 0.2941, 0.8547, 0.5924], ["H", "2i", 0.3188, 0.9387, 0.7589], ["H", "2i", 0.4174, 0.3228, 0.9794], ["H", "2i", 0.4831, 0.9587, 0.2727], ["H", "2i", 0.4867, 0.6401, 0.3378], ["Ni", "1a", 0, 0, 0], ["C", "2i", 0.0781, 0.2362, 0.4878], ["C", "2i", 0.1645, 0.1753, 0.3878], ["C", "2i", 0.2259, 0.2619, 0.5527], ["C", "2i", 0.2712, 0.1043, 0.09], ["C", "2i", 0.2989, 0.567, 0.2364], ["C", "2i", 0.3056, 0.473, 0.1632], ["C", "2i", 0.2959, 0.6206, 0.8271], ["C", "2i", 0.3032, 0.5264, 0.7531], ["C", "2i", 0.3938, 0.142, 0.3565], ["C", "2i", 0.502, 0.0707, 0.2526], ["C", "2i", 0.4939, 0.5669, 0.2799], ["C", "2i", 0.5259, 0.1715, 0.4287], ["C", "2i", 0.4886, 0.7316, 0.9399], ["C", "2i", 0.5082, 0.3768, 0.1324], ["S", "2i", 0.1546, 0.9639, 0.1687], ["S", "2i", 0.1769, 0.1724, 0.9463]], "relaxed_in": "r²SCAN+rVV10", "starting_structure": "a measured one from the Crystallography Open Database"}, "ground_state": {"method": "r²SCAN+rVV10", "program": "our DFT code", "energy_above_hull_meV_per_atom": 195, "magnetic_order": "none"}, "notes_on_the_results": {"notes": ["By Löwdin's projections, N1's p orbital along the axis of Vzz holds 1.50 electrons, and the two across it 1.18 each on average; N2's p orbital along the axis of Vzz holds 1.62 electrons, and the two across it 1.14 each on average. These counts move charge from anions to cations, so they compare only between sites with like neighbours, and to about 0.03 electron. In our tests such counts followed large changes of a gradient, but not always those of about 10%.", "The remaining notes are on the crystal's structure and ground state.", "Its volume ends 7% smaller than in the measured structure from which it began. The calculation leaves out thermal and zero-point expansion.", "In our tests on crystals of molecules, so narrow a gap in r²SCAN+rVV10 was typically 40 to 50% narrower than HSE06's."]}, "run_times": {"this_property": ["Our DFT code, r²SCAN+rVV10 single point with electric field gradients (63 atoms, 72 k-points): 33 s on 16 vCPUs (Intel Xeon).", "Our DFT code, r²SCAN+rVV10 single point (63 atoms, 72 k-points): 59 s on 16 vCPUs (Intel Xeon).", "Together these used 25 vCPU-minutes."]}}